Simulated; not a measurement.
{"formula": "BaSi4O9", "space_group": "P-6c2", "property": "point defect", "of": {"defect": "Si vacancy", "site": ["Si", "6k", 0.4544, 0.0328, 0.25]}, "method": {"name": "HSE06 supercell at one k-point, with the atoms relaxed from where r²SCAN left them after a search in PBEsol, and corrected for its size, with r²SCAN's changes of energy in a larger supercell of 224 atoms", "program": "VASP 6.6.1, with our DFT code for the band gap and the permittivities, and pydefect 0.10.1 for the correction", "known_error": "This sort of defect wasn't checked systematically, but donors' levels deeper than 0.1 eV were 0.3 eV from measured ones on average, and anion vacancies' 0.5 eV; those tests had no larger supercell and no relaxation in the hybrid."}, "notes": ["Each charge's spin was chosen at a k-point that splits degenerate levels, and in PBEsol unless another came close there, so a higher one may be the true one. Only the nearest neighbours are listed, so longer bonds may be left out. An element's sites are numbered in the order in which the structure lists them.", "The remaining notes are on the crystal's structure and ground state.", "The gap in r²SCAN is typically 20 to 30% too narrow, by our tests."], "caution": "Some of these results are doubtful; see the notes after them.", "structure": {"cell": {"a": 6.511, "c": 9.376}, "sites": [["Ba", "2a", 0, 0, 0], ["Si", "2c", "1/3", "2/3", 0], ["Si", "6k", 0.4544, 0.0328, 0.25], ["O", "6k", 0.4024, 0.2567, 0.25], ["O", "12l", 0.1102, 0.4395, 0.107]], "relaxed_in": "r²SCAN", "starting_structure": "a calculated one from the Materials Project"}, "values": {"host_band_gap_eV": 6.19, "stable_charges": [2, 0, -1, -2, -4], "transition_levels": [{"charges": "+2/0", "above_valence_band_eV": 1.44, "below_conduction_band_eV": 4.75}, {"charges": "0/-1", "above_valence_band_eV": 1.99, "below_conduction_band_eV": 4.19}, {"charges": "-1/-2", "above_valence_band_eV": 2.98, "below_conduction_band_eV": 3.2}, {"charges": "-2/-4", "above_valence_band_eV": 3.58, "below_conduction_band_eV": 2.61}], "capture_of_a_carrier": {"charge_before": -1, "captures": "electron", "zero_phonon_line_eV": 3.2, "relaxation_energy_eV": 2.12, "mean_phonon_energy_meV": 98, "huang_rhys_factor": 21.8, "classical_barrier_to_nonradiative_capture_eV": 0.14, "emission_peak_if_radiative_eV": null, "emission_width_at_300_K_eV": null}}, "ground_state": {"method": "r²SCAN", "program": "our DFT code", "energy_above_hull_meV_per_atom": 9, "magnetic_order": "none"}, "notes_on_the_results": {"notes": ["Charges from +2 to −4 were calculated, in a supercell of 84 atoms whose images lie 11.3 Å apart. There, at one mean-value k-point, away from Γ, VASP relaxed 117 defect structures with PBEsol, and then, with r²SCAN, the best at each charge that the defect held. A relaxation stops, often at its first step in the second functional, once it is predicted to gain under 4 meV more in the first or 8 meV in the second, and that gain is counted. One that runs out of steps may have up to 50 meV left. The size correction (after Kumagai and Oba) uses a static permittivity of 7.6 to 8.3 by axis. Each of two sites of Si had its own search through the charges. The numbers here are for the site Si2, on which the defect costs least in r²SCAN, to within 0.1 eV, in mid-gap.", "VASP then relaxed the perfect cell and seven of the defect's structures in HSE06, on the same lattice. The perfect cell's atoms moved by up to 0.01 Å, which gained 0.01 eV, and the defect's structures were given the same moves beforehand. The valence-band top is the perfect cell's highest level, moved by r²SCAN's step from its k-point to the true top, and the gap of 6.2 eV is HSE06's by our DFT code.", "With r²SCAN, VASP also relaxed the states that are stable or nearly so in a larger supercell, of 224 atoms whose images lie 14.7 Å apart, and corrected them likewise. That changed their energies by +0.09 eV at +2, +0.02 eV at +1, +0.10 eV at 0, +0.11 eV at −1, +0.15 eV at −2, +0.07 eV at −3 and +0.10 eV at −4. HSE06 wasn't run in that cell, and its energies at those charges are given the same changes.", "As the Fermi level rises through the gap, the defect's charge goes from +2 to 0, then −1, then −2, then −4. (+2/0) lies 1.44 eV above the valence-band top and 4.75 eV below the conduction-band bottom. It takes more than one electron at once (negative U), and there the charge +1 lies 0.20 eV higher. (0/−1) lies 1.99 eV above the valence-band top and 4.19 eV below the conduction-band bottom. (−1/−2) lies 2.98 eV above the valence-band top and 3.20 eV below the conduction-band bottom. (−2/−4) lies 3.58 eV above the valence-band top and 2.61 eV below the conduction-band bottom. It takes more than one electron at once (negative U), and there the charge −3 lies 0.35 eV higher.", "Counting from the valence-band top, the study from r²SCAN's energies, in the same gap, has (+2/+1) at 1.17 eV; (+1/0) at 1.31 eV; (0/−1) at 2.20 eV; (−1/−2) at 3.03 eV; (−2/−4) at 3.54 eV.", "At a charge of −4, one Si atom nearby moves 2.3 Å, to lie between two empty sites, and then has 5 O at 1.70 to 1.73 Å. At a charge of −2, one O atom nearby moves 1.5 Å, and then has 1 O at 1.45 Å, while one other O atom moves 0.8 Å away from the site. At a charge of −1, with one unpaired electron and 93% of the atoms' spin on two O, one O atom nearby moves 1.5 Å, and then has 1 O at 1.31 Å, while one other O atom moves 0.8 Å away from the site. At a charge of 0, with two unpaired electrons and 79% of the atoms' spin on two O, one O atom nearby moves 2.9 Å, into the empty site, and then has 1 O at 1.25 Å. At a charge of +2, one O atom nearby moves 1.6 Å, into the empty site, and then has 2 O at 1.40 Å, while one other O atom moves 1.5 Å, and 4 atoms have between them formed 3 O–O bonds of 1.39 to 1.42 Å.", "The defect's own relaxation in HSE06 gained 0.09 eV at +2, 0.07 eV at +1, 0.07 eV at 0, 0.04 eV at −1, 0.02 eV at −2, 0.03 eV at −3 and 0.01 eV at −4.", "At a charge of −1 the defect can capture an electron from the conduction-band bottom, which frees 3.20 eV. The atoms then move, by 3.1 amu^½ Å in mass-weighted distance, and give 2.12 eV to phonons, so the emission peaks at 1.08 eV. Of that relaxation, 0.52 eV is the correction for the cell's size, mostly for the ions' polarisation beyond it. The motion and its forces are only those within the cell. By the forces that set off that motion, the phonons' mean energy is 98 meV, and so the Huang–Rhys factor is 22. That makes the band 1.07 eV wide at half its height in the cold, and 1.10 eV at 300 K. The two states' parabolas cross 0.14 eV up, which is the classical barrier to capture without light. Any error in HSE06's gap passes into these energies. Stiff modes rule the phonons' mean energy, so the Huang–Rhys factor is a lower bound. By these energies so much of what the capture frees goes to phonons that it would hardly give light, so its peak and width are only for information. In our one test, HSE06 put the emission of C in GaN 0.6 eV too low.", "At a charge of −2 at least one starting structure didn't settle, or rearranged the whole cell, and is left out. At a charge of −2 or above, the vacancy's holes can bond the anions around it in many ways. So further starting structures brought those anions together, or moved one towards the empty site. The most promising new structures, if any, were also relaxed in r²SCAN, and count where it finds them clearly lower. A still lower one isn't ruled out.", "The levels on the other site are only for information, and are from r²SCAN's energies in the first supercell, counted from HSE06's valence-band top. On Si1 it costs 2.14 eV more in mid-gap, and has (+1/0) at 1.46 eV; (0/−2) at 1.92 eV; (−2/−3) at 3.19 eV; (−3/−4) at 5.64 eV, though that isn't settled. On Si1 the levels aren't settled, since at a charge of +2 the whole cell rearranged. Started from the same rearrangement, the perfect supercell gains nothing that matters in PBEsol, so the rearrangement is the defect's own, and reaches too far for this cell. So a lower state on another site may have been missed.", "HSE06 often makes so wide a gap too narrow, by a few tenths of an eV or, in the widest, by over 2 eV, so levels may lie further from one edge or both than is given, and one just inside the true gap may be missed."]}, "run_times": {"this_property": ["Our DFT code, r²SCAN single point (28 atoms, 48 k-points): 16 s on 4 vCPUs (Intel Xeon 6975P-C).", "Our DFT code, HSE06 single point with band energies (28 atoms, 18 k-points, bands at 2 k-points): 70 s on 16 vCPUs (AMD EPYC).", "Our DFT code, r²SCAN single point with band energies (28 atoms, 75 k-points, bands at 4 k-points): 17 s on 4 vCPUs (AMD EPYC).", "Our DFT code, r²SCAN DFPT Γ-point phonons, permittivity and Born charges with their ground state (28 atoms, 48 k-points, further k-points of its own for the field's response): 5 s on one H100 GPU.", "pydefect, finite-size charge corrections, 119 runs: 1 to 4 s each on 4 vCPUs, summing to 4.5 min.", "Its runs, timed or not, include those on the perfect crystal, and the semilocal search for the defect's structures."]}}